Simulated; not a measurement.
{"formula": "Ti3O3N2", "space_group": "Cm", "property": "band gap under pressure", "method": {"name": "r²SCAN, from cells of slightly less and more volume with the shape and atoms relaxed, at 0 K", "program": "dft", "known_error": "In our tests of r²SCAN on nine mostly stiff crystals without moments, the gap's dE/d ln V was on average 1.0 eV from the measured one and its dE/dP 7 meV per GPa, though a soft crystal's error per GPa can be many times that."}, "notes": ["The remaining notes are on the crystal's structure and ground state.", "The gap in r²SCAN is typically 20 to 30% too narrow, by our tests."], "caution": "Some of these results are doubtful; see the notes after them.", "structure": {"cell": {"a": 9.812, "b": 3.777, "c": 9.899, "beta": 90.57}, "sites": [["Ti", "2a", 0, 0, 0], ["Ti", "2a", 0.0079, 0, 0.3932], ["Ti", "2a", 0.0652, 0, 0.6951], ["Ti", "2a", 0.675, 0, 0.1936], ["Ti", "2a", 0.7204, 0, 0.4966], ["Ti", "2a", 0.73, 0, 0.8882], ["O", "2a", 0.1121, 0, 0.1842], ["O", "2a", 0.5503, 0, 0.0184], ["O", "2a", 0.6155, 0, 0.6898], ["O", "2a", 0.8186, 0, 0.3256], ["O", "2a", 0.909, 0, 0.8215], ["O", "2a", 0.9099, 0, 0.559], ["N", "2a", 0.1694, 0, 0.8663], ["N", "2a", 0.1708, 0, 0.5209], ["N", "2a", 0.5591, 0, 0.3649], ["N", "2a", 0.8192, 0, 0.0599]], "relaxed_in": "r²SCAN", "starting_structure": "a calculated one from the Alexandria database"}, "values": {"gap_slope_with_pressure_meV_per_GPa": 2.6, "gap_slope_with_log_volume_eV": -0.5, "least_direct_gap_slope_with_log_volume_eV": -0.8, "hydrostatic_bulk_modulus_GPa": 195}, "ground_state": {"method": "r²SCAN", "program": "dft", "energy_above_hull_meV_per_atom": 36, "band_gap_eV": 2.07, "magnetic_order": "none"}, "notes_on_the_results": {"notes": ["With 2% less and more volume (steps of 0.02 in ln V), and the shape and atoms relaxed, the pressure changes by +4.09 and −3.70 GPa, which is a bulk modulus of 195 GPa. Each 1% of volume changes a by 0.40%, b by 0.18% and c by 0.41%, and the angles too.", "The r²SCAN gap changes by +12 meV when squeezed and by −8 meV when stretched, so dE/d ln V is −0.50 eV and dE/dP is 2.6 meV per GPa.", "The least direct gap changes by +18 meV when squeezed and by −14 meV when stretched, so its dE/d ln V is −0.80 eV and its dE/dP is 4.1 meV per GPa.", "A slope of under 1 eV in the volume is within the method's error, so even its sign is unsure.", "The remaining notes are on the crystal's structure and ground state.", "Another structure of this formula, one from the Materials Project in space group Cm too but with its atoms arranged differently, lies 26 meV per atom below the crystal."]}, "run_times": {"this_property": ["r²SCAN relaxation in a fixed cell, 7 runs (16 atoms, 240 k-points): from 22 s (2 steps) to 58 s (8 steps) on 16 vCPUs (AMD EPYC), summing to 4.5 min.", "r²SCAN single point with band energies, 3 runs (16 atoms, 48 k-points, bands at 52 k-points): 23 to 24 s each on 4 vCPUs (AMD EPYC), summing to 71 s.", "Together these used 76 vCPU-minutes."]}}